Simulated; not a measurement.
{"formula": "BaYCuTe3", "space_group": "Cmcm", "property": "point defect", "of": {"defect": "interstitial H"}, "method": {"name": "HSE06 supercell at one k-point, with the atoms held where r²SCAN+rVV10 left them after a search in PBEsol, and corrected for its size", "program": "VASP 6.6.1, with our DFT code for the band gap and the permittivities, our DFT code for the step to the valence-band top, and pydefect 0.10.1 for the correction", "known_error": "Hydrogen's levels were 0.09 eV from measured ones on average in eight semiconductors. Any check of this hybrid's levels against measurement, here or in the notes, used r²SCAN's step from the supercell's highest filled level to the valence-band top. None was repeated with the hybrid's own step, which is used here. That step is calculated in our DFT code, and is taken to be the same in VASP."}, "notes": ["Charges from +1 to −1 were calculated, in a supercell of 48 atoms whose images lie 9.9 Å apart. There, at one mean-value k-point, away from Γ, VASP relaxed 13 defect structures with PBEsol, and then, with r²SCAN+rVV10, the best at each charge that the defect held. A relaxation stops, often at its first step in the second functional, once it is predicted to gain under 4 meV more in the first or 8 meV in the second, and that gain is counted. One that runs out of steps may have up to 50 meV left. The size correction (after Kumagai and Oba) uses a static permittivity of 13.5 to 17.6 by axis.", "Only its likeliest places were calculated, so a lower one may have been missed. Only the nearest neighbours are listed, so longer bonds may be left out.", "The remaining notes are on the crystal's structure and ground state.", "r²SCAN+rVV10 puts Cu's and Ag's filled d levels too high, so such a compound's gap is typically 0.6 to 1.1 eV too narrow, and can close.", "With spin–orbit coupling a gap in r²SCAN+rVV10 is usually too narrow, so it needn't be nearer the real one than the gap without."], "structure": {"cell": {"a": 4.41, "b": 14.79, "c": 11.355}, "sites": [["Ba", "4c", 0, 0.2507, 0.25], ["Y", "4a", 0, 0, 0], ["Cu", "4c", 0, 0.5334, 0.25], ["Te", "4c", 0, 0.9306, 0.25], ["Te", "8f", 0, 0.3625, 0.5613]], "relaxed_in": "r²SCAN+rVV10", "starting_structure": "a measured one from the Crystallography Open Database"}, "values": {"host_band_gap_eV": 1.16, "stable_charges": [1, -1], "transition_levels": [{"charges": "+1/-1", "above_valence_band_eV": 0.69, "below_conduction_band_eV": 0.47}]}, "ground_state": {"method": "r²SCAN+rVV10", "program": "our DFT code", "energy_above_hull_meV_per_atom": 0, "magnetic_order": "none"}, "notes_on_the_results": {"notes": ["VASP then ran HSE06 on three of the defect's structures and on the perfect cell, with the atoms held. Those are the states that were stable in r²SCAN or might become so, and the hybrid hasn't tested any other charge. The valence-band top is the perfect cell's highest level, moved by HSE06's own step from its k-point to the true top, and the gap of 1.2 eV is HSE06's by our DFT code. These values leave out spin–orbit coupling, which narrows the ground state's gap by 0.19 eV. The step from the perfect cell's highest filled level to the valence-band top is 0.34 eV, by two HSE06 runs in our DFT code on r²SCAN+rVV10's structures: the perfect supercell at its one k-point, and the crystal's own cell on a k-mesh. Having only one k-point shifts that level, usually downwards through the exact exchange, and counting the step from it cancels that error.", "As the Fermi level rises through the gap, the defect's charge goes from +1 to −1. (+1/−1) lies 0.69 eV above the valence-band top and 0.47 eV below the conduction-band bottom. It takes more than one electron at once (negative U), and there the charge 0 lies 0.18 eV higher.", "Counting from the valence-band top, the study from r²SCAN+rVV10's energies, in the same gap, has (+1/0) at 0.66 eV; (0/−1) at 0.68 eV.", "At a charge of +1, it has 1 Te at 1.66 Å, and one Cu atom has moved 1.4 Å away from it. At a charge of −1, it has 1 Cu at 1.77 Å and 2 Y at 2.12 Å."]}, "run_times": {"this_property": ["Our DFT code, r²SCAN single point, 2 runs (12 atoms): 10 s (24 k-points) and 18 s (120 k-points) on 4 vCPUs (AMD EPYC).", "Our DFT code, r²SCAN single point with band energies (12 atoms, 80 k-points, bands at 82 k-points): 15 s on 16 vCPUs (AMD EPYC).", "Our DFT code, r²SCAN single point with band energies (12 atoms, 80 k-points, bands at 17 k-points): 11 s on 4 vCPUs (AMD EPYC).", "Our DFT code, HSE06 single point with band energies (12 atoms, 48 k-points, bands at 1 k-point): 3.0 min on 16 vCPUs (AMD EPYC).", "Our DFT code, HSE06 single point (12 atoms, 48 k-points): 2.6 min on 16 vCPUs (AMD EPYC).", "Our DFT code, r²SCAN single point with band energies (12 atoms, 81 k-points, bands at 4 k-points): 20 s on 4 vCPUs (AMD EPYC).", "Our DFT code, r²SCAN DFPT Γ-point phonons, permittivity and Born charges with their ground state (12 atoms, 80 k-points, 605-point k-mesh for the density and further k-points of its own for the field's response): 2.7 min on 16 vCPUs (AMD EPYC).", "pydefect, finite-size charge corrections, 15 runs: 2 to 4 s each on 4 vCPUs (AMD EPYC), summing to 43 s.", "Our DFT code, HSE06 single point of the perfect supercell for the step to the valence-band top (48 atoms, 1 k-point): 56 s on 16 vCPUs (Intel Xeon).", "Our DFT code, HSE06 single point with band edges for the step to the valence-band top (12 atoms, 72 k-points): 72 s on 16 vCPUs (Intel Xeon).", "Its runs, timed or not, include those on the perfect crystal, and the semilocal search for the defect's structures."]}}